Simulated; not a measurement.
{"formula": "Nb2Te", "space_group": "P4/nmm", "property": "electron–phonon coupling and superconductivity", "method": {"name": "An attempt at harmonic phonons and their coupling to the electrons by linear response in PBEsol, with spin–orbit coupling, and then at the isotropic Eliashberg equations, with an assumed μ* of 0.13, the conventional value (arXiv:cond-mat/9604124), which we take at the phonons' root mean square energy", "program": "dft"}, "notes": ["The second relaxation and the linear response have no dispersion forces.", "The second relaxation has no spin–orbit coupling.", "It's in PBEsol since we don't run r²SCAN's linear response with spin–orbit coupling."], "caution": "Some of these results are doubtful; see the notes after them.", "structure": {"origin_choice": 2, "cell": {"a": 3.48, "c": 10.699}, "sites": [["Nb", "2c", 0.25, 0.25, 0.0704], ["Nb", "2c", 0.25, 0.25, 0.7825], ["Te", "2c", 0.25, 0.25, 0.3528]], "relaxed_in": "r²SCAN+rVV10", "starting_structure": "a calculated one, made by putting other elements into a structure from the Materials Project or the Crystallography Open Database and relaxing it with the learned potential PET-OMat"}, "values": {"electron_phonon_coupling_lambda": null, "superconducting_temperature_K": null}, "ground_state": {"method": "r²SCAN+rVV10", "program": "dft", "energy_above_hull_meV_per_atom": 3, "magnetic_order": "none"}, "notes_on_the_results": {"notes": ["No value is given. Its Fermi surface has features that are too fine for the mesh. There were 3 runs, in which the phonons' mesh, the k-points and the Fermi surface's mesh stood for supercells of the following widths. At 14, 28 and 83 Å, the Fermi surface wasn't well resolved, and λ was 1.01. At 14, 28 and 110 Å, the same happened. At 14, 28 and 166 Å, the same happened. No larger mesh was tried, by our limits on a calculation's memory and time.", "The run's numbers follow all the same. They may be far off.", "The DFT code relaxed the crystal again in PBEsol, where its volume is 2.8% smaller. Linear response gave its harmonic phonons and their coupling to the electrons, with spin–orbit coupling, on a mesh that stands for a supercell 14 Å wide. The electrons' smearing of 0.4 eV, with which the phonons were calculated, can hide a weak charge-density wave. For the sums over the Fermi surface, the phonons and their coupling were interpolated onto a much denser mesh.", "Coupling: λ = 1.01, with 1.12 states per eV per atom at PBEsol's Fermi level. The density of states is averaged over much less than 0.1 eV, and a mean over that range differs from it. The phonons that couple have a logarithmic mean of 14.8 meV and a root mean square of 17.8 meV, so λ⟨ω²⟩ = 319 meV². That product goes inversely as the mass of the atoms that move, so it weighs light atoms most, and compares the strength of scattering only between crystals of like masses. The highest phonon is 29.8 meV.", "Phonons under 16.9 meV give half of λ. By wavevector, the 40% of the zone that couples most strongly gives half. The three lowest of the 18 branches give 34%. By the atoms that move, Nb gives 0.58 and Te gives 0.42.", "Transition: the isotropic Eliashberg equations give 10.3 K with an assumed repulsion of μ* = 0.13 at the phonons' root mean square energy, 12.4 K with 0.10 and 8.3 K with 0.16. McMillan's formula gives 10.4 K, and Allen and Dynes's 11.0 K.", "The anisotropic equations, which let the gap vary over the Fermi surface as it can in a clean crystal, and follow the density of states away from the Fermi level, give 11.3 K. At a quarter of that temperature, the middle 90% of the states at the Fermi level have gaps of 1.61 to 2.28 meV, a spread of 36% of their mean.", "The coupling makes the electrons 1 + λ = 2.01 times as heavy, and with that their heat capacity over the temperature is γ = 15.94 mJ/(mol K²) per formula unit. The bands alone give a plasma energy of E = 2.4 eV and a Fermi speed of v = 0.20 × 10⁶ m/s, in the mean over directions. Without defects, the London penetration depth is then ħc√(1 + λ)/E = 116 nm. Mitrović's fit gives a superconducting gap of Δ = 1.71 meV for the isotropic transition, and so a coherence length of ħv/(πΔ(1 + λ)) = 12.4 nm.", "With an eighth of the points on the mesh for the Fermi surface, λ comes out within 1%, and the transition 0.1 K higher. The density of states on the mesh for the Fermi surface is 12% above the converged one, so λ is probably about as much too high. The figure that is given for the states at the Fermi level is the converged one, and not the mesh's. These numbers are from the run at 14, 28 and 166 Å. At q = (0, 0, 0.5), q = (0.5, 0, 0.5) and q = (0.5, 0.5, 0.5) in the reciprocal axes of the cell that is given, where a distortion would double the primitive cell, the phonons are merely interpolated, so an instability there could be missed.", "The Fermi level lies on a narrow peak, where the density of states is 59% above its mean over about 0.2 eV either way. The smeared phonons don't feel that peak, and scattering would wash it out, so λ may be too high. Spin fluctuations are left out, and if they are strong here they would lower the transition, or remove it."], "on_the_method": {"known_error": "In our tests on 11 heavy superconductors it gave 0.4 to 3.4 times the measured transition temperatures, and typically 0.8 times. Those runs had passed the checks that this one failed."}}, "run_times": {"this_property": ["PBEsol single point (6 atoms, 100 k-points): 5 s on 4 vCPUs (AMD EPYC).", "PBEsol relaxation, 2 runs (6 atoms, 7 steps): 12 s (288 k-points) and 21 s (726 k-points) on 4 vCPUs (AMD EPYC).", "PBEsol+SOC DFPT electron–phonon coupling with its ground state, Boltzmann resistivity and Eliashberg equations, 3 runs (6 atoms, 128 k-points, 16-point q-mesh): from 37 min (8,192-point fine k- and q-mesh) to 51 min (27,648-point fine k- and q-mesh) on 60 vCPUs (AMD EPYC), summing to 2.1 h.", "Together these used 127 vCPU-hours."]}}